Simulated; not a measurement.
{"formula": "GeSb2Te4", "space_group": "R3m", "property": "surface energy and band edges", "of": {"face": "(0 0 0 1)", "terminations": ["Te, with Sb at 1.72 Å, Te at 3.75 Å, Sb at 5.74 Å, Te at 7.49 Å and Ge at 9.63 Å beneath it as cut", "Te, with Ge at 1.41 Å beneath it as cut"]}, "method": {"name": "r²SCAN+rVV10 on a slab", "program": "dft"}, "notes": ["The cut breaks no bond between nearest neighbours.", "The slab's two sides differ, so its energy and stress are their means, and any pair of numbers is in the order of the terminations.", "The slab is bare and stoichiometric. A learned potential (PET-OMat) chose its cut.", "The values leave out spin–orbit coupling.", "The remaining notes are on the crystal's structure and ground state.", "Without spin–orbit coupling, a narrow gap in r²SCAN+rVV10 of a compound of Sb, Te, Hg or Tl can be too wide as well as too narrow.", "With spin–orbit coupling a gap in r²SCAN+rVV10 is usually too narrow, so it needn't be nearer the real one than the gap without."], "caution": "Some of these results are doubtful; see the notes after them.", "values": {"mean_surface_energy_J_per_m2": null, "ionisation_energy_eV": null, "electron_affinity_eV": null}, "structure": {"cell": {"a": 4.223, "c": 42.779}, "sites": [["Ge", "3a", 0, 0, 0], ["Sb", "3a", 0, 0, 0.2422], ["Sb", "3a", 0, 0, 0.4816], ["Te", "3a", 0, 0, 0.1081], ["Te", "3a", 0, 0, 0.3663], ["Te", "3a", 0, 0, 0.6164], ["Te", "3a", 0, 0, 0.8624]], "relaxed_in": "r²SCAN+rVV10", "starting_structure": "a calculated one from the Materials Project", "slab": {"atoms": 14, "thickness_A": 28.5, "surface_cell": {"a": 4.22, "b": 4.22, "gamma": 120.0}}}, "ground_state": {"method": "r²SCAN+rVV10", "program": "dft", "energy_above_hull_meV_per_atom": 17, "magnetic_order": "none"}, "notes_on_the_results": {"notes": ["As cut, the slab seems to have an electric field inside, from a polar cut or from charge that passes between its sides, and it wasn't relaxed. Another termination of this face needn't have one. Such a field tilts a slab's levels, and makes its energy depend on its thickness. So its figures are unreliable, and none is given as a value.", "The remaining notes are on the crystal's structure and ground state.", "The crystal's relaxation moved far from the starting structure.", "Another structure of this formula, one from Alexandria in space group R-3m, lies 9 meV per atom below the crystal."], "on_the_method": {"known_error": "None applies, since it gives no value."}}, "run_times": {"this_property": ["The learned potential PET-OMat, first guess at the structure, which DFT may not use (7 atoms): 9 s on 4 vCPUs (AMD EPYC).", "The learned potential PET-OMat, screening and relaxations of candidate slabs (at most 128 atoms, 14 faces): 3.4 min on 16 vCPUs (AMD EPYC).", "r²SCAN+rVV10 single point, 2 runs: 19 s (7 atoms, 147 k-points) and 23 s (14 atoms, 49 k-points, cell with vacuum) on 4 vCPUs (AMD EPYC).", "r²SCAN+rVV10 single point with band energies (7 atoms, 100 k-points, bands at 1 k-point): 7 s on 4 vCPUs (AMD EPYC).", "HSE06 single point with band energies, 5 runs (7 atoms, 100 k-points): from 46 s (bands at 12 k-points) to 60 s (bands at 11 k-points) on 16 vCPUs (AMD EPYC), summing to 4.3 min.", "Together these used 2.1 vCPU-hours."]}}